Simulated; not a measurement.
{"formula": "BiCuGe2S6", "space_group": "C2/c", "property": "elastic stiffness", "method": {"name": "r²SCAN, from the stresses under small strains with the atoms relaxed, at 0 K", "program": "dft", "known_error": "In our tests of r²SCAN on semiconductors and insulators without moments, the bulk modulus was typically 6% from the measured one (167 crystals), and the shear modulus 4%, mostly too high (57)."}, "notes": ["The values leave out spin–orbit coupling.", "The remaining notes are on the crystal's structure and ground state.", "r²SCAN puts Cu's and Ag's filled d levels too high, so such a compound's gap is typically 0.6 to 1.1 eV too narrow, and can close.", "With spin–orbit coupling a gap in r²SCAN is usually too narrow, so it needn't be nearer the real one than the gap without."], "caution": "Some of these results are doubtful; see the notes after them.", "values": {"bulk_modulus_GPa": null, "shear_modulus_GPa": null, "young_modulus_GPa": null, "poisson_ratio": null, "elastically_stable": null, "elastic_constants_GPa": null, "density_g_per_cm3": 4.4}, "structure": {"cell": {"a": 12.609, "b": 11.704, "c": 6.63, "beta": 109.69}, "sites": [["Bi", "4e", 0, 0.1293, 0.25], ["Cu", "4e", 0, 0.7657, 0.25], ["Ge", "8f", 0.1943, 0.4259, 0.2257], ["S", "8f", 0.1176, 0.0751, 0.6779], ["S", "8f", 0.1312, 0.2587, 0.073], ["S", "8f", 0.1298, 0.4259, 0.5034]], "relaxed_in": "r²SCAN", "starting_structure": "a calculated one from the Alexandria database"}, "ground_state": {"method": "r²SCAN", "program": "dft", "energy_above_hull_meV_per_atom": 100, "magnetic_order": "none"}, "notes_on_the_results": {"notes": ["A strain of about 1% moves atoms by up to 1.09 Å, and that cell ends about 9 meV per atom below the relaxed crystal. So the crystal is unstable, or only a small barrier keeps it from a lower structure, and there are no reliable elastic constants. Atoms of the site Cu move furthest, one of them roughly along [1−1−1], under the strain ε₂ = +1%, ε₄ = −1.5% (x along a and y in the plane of a and b).", "A linear fit to the stresses all the same gives, in GPa, C₁₁ = 78.7, C₁₂ = 28.1, C₁₃ = 23.0, C₂₂ = 49.3, C₂₃ = 33.5, C₃₃ = 79.3, C₄₄ = −36.6, C₅₅ = 19.0, C₆₆ = 15.7, C₁₅ = 4.1, C₂₅ = −3.1, C₃₅ = 3.1, C₄₆ = −31.6 (atoms relaxed under strains of about 1%, x along a and y in the plane of a and b). By those the crystal would be mechanically unstable, but such a fit can't show that it is. These numbers may be far off, and don't count as results.", "That fit includes the lower structure's stress, so its numbers aren't this crystal's."]}, "run_times": {"this_property": ["r²SCAN relaxation in a fixed cell for the elastic constants, 8 runs (20 atoms, 45 k-points): from 23 s (5 steps) to 2.1 min (11 steps) on 16 vCPUs (Intel Xeon), summing to 8.8 min."]}}